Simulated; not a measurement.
{"formula": "Y3Au4Al2", "space_group": "C2/m", "property": "electric field gradients and quadrupole couplings", "method": {"name": "r²SCAN", "program": "dft", "known_error": "These runs use's own PAW data, which differ from the ground state's."}, "notes": ["The gradients are for atoms at rest. Vzz is the tensor's principal value of largest size. A coupling is the size of eQVzz/h, for the isotope's tabulated quadrupole moment Q (Stone, IAEA, INDC(NDS)-0833, 2021). A site's number counts its element's sites in the structure's order.", "Spin–orbit coupling is left out, which can move the gradients at and beside Au. In our tests it moved some heavy elements' by next to nothing, and Bi's in Bi₂Se₃ by over half."], "caution": "Some of these results are doubtful; see the notes after them.", "structure": {"cell": {"a": 10.773, "b": 4.509, "c": 8.651, "beta": 115.03}, "sites": [["Y", "2a", 0, 0, 0], ["Y", "4i", 0.3564, 0, 0.3097], ["Au", "4i", 0.0835, 0, 0.4047], ["Au", "4i", 0.2826, 0, 0.9269], ["Al", "4i", 0.3423, 0, 0.6699]], "relaxed_in": "r²SCAN", "starting_structure": "a calculated one from the Alexandria database"}, "values": {"sites": {"Y1": {"Vzz_1e21_V_per_m2": -2.74, "asymmetry": 0.8}, "Y2": {"Vzz_1e21_V_per_m2": 2.99, "asymmetry": 0.19}, "Au1": {"Vzz_1e21_V_per_m2": 23.3, "asymmetry": 0.55, "Vzz_axis": "towards a neighbouring Al", "isotope": "197Au", "quadrupole_coupling_size_MHz": 308, "highest_NQR_line_MHz": 162}, "Au2": {"Vzz_1e21_V_per_m2": 42.8, "asymmetry": 0.29, "Vzz_axis": "at 84° to its shortest bond (to Al)", "isotope": "197Au", "quadrupole_coupling_size_MHz": 566, "highest_NQR_line_MHz": 287}, "Al": {"Vzz_1e21_V_per_m2": 3.23, "asymmetry": 0.41, "isotope": "27Al", "quadrupole_coupling_size_MHz": 11.5, "highest_NQR_line_MHz": 3.33}}}, "ground_state": {"method": "r²SCAN", "program": "dft", "energy_above_hull_meV_per_atom": 10, "magnetic_order": "none"}, "notes_on_the_results": {"notes": ["By Löwdin's projections in the DFT code, Au1's d orbitals hold 9.56 electrons, and dxy + dx²−y² − (dxz + dyz)/2 − dz² is −0.02, with z along the axis of Vzz; Au2's d orbitals hold 9.59 electrons, and dxy + dx²−y² − (dxz + dyz)/2 − dz² is −0.04, with z along the axis of Vzz. These counts move charge from anions to cations, so they compare only between sites with like neighbours, and to about 0.03 electron. A positive imbalance makes Vzz more positive, but uneven p orbitals, which aren't counted, often outweigh it.", "The gradient at Au1 and Au2 is less sure than the known error says. Those of linear gold(I) were 11 to 38% too small, and those of square-planar gold(III) up to 1.9 mm/s off, most of all where the measured one is near zero.", "At Y1, Y2 and Al, a coarser mesh of k-points may change the gradient by up to a quarter, or by 0.04 × 10²¹ V/m² where it is small.", "Where the asymmetry is near 1, Vzz's sign and axis say little."]}, "run_times": {"this_property": ["r²SCAN single point with electric field gradients (9 atoms, 2,268 k-points): 1.7 min on 16 vCPUs (Intel Xeon).", "r²SCAN single point with electric field gradients on a coarser k-mesh as a check (9 atoms, 960 k-points): 69 s on 4 vCPUs (Intel Xeon).", "r²SCAN single point (9 atoms, 450 k-points): 16 s on 16 vCPUs (Intel Xeon).", "Together these used 36 vCPU-minutes."]}}